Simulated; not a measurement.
{"formula": "SrIn2Bi2", "space_group": "P6_3/mmc", "property": "phonon-limited electrical resistivity", "method": {"name": "An attempt at harmonic phonons and their coupling to the electrons by linear response in r²SCAN, without spin–orbit coupling, and then at the Boltzmann equation, whose result our own script scales to the converged plasma energy", "program": "dft", "known_error": "In our tests, several metals that have been made had an imaginary phonon in PBEsol, and of the 48 that didn't, three had one in r²SCAN."}, "notes": ["Spin–orbit coupling is left out, which may matter with Bi.", "The second relaxation and the linear response have no dispersion forces."], "caution": "Some of these results are doubtful; see the notes after them.", "structure": {"cell": {"a": 4.643, "c": 19.035}, "sites": [["Sr", "2a", 0, 0, 0], ["In", "4f", "1/3", "2/3", 0.1766], ["Bi", "4f", "1/3", "2/3", 0.6107]], "relaxed_in": "r²SCAN+rVV10", "starting_structure": "a calculated one, made by putting other elements into a structure from the Materials Project or the Crystallography Open Database and relaxing it with the learned potential PET-OMat"}, "values": {"resistivity_300K_microohm_cm": null}, "ground_state": {"method": "r²SCAN+rVV10", "program": "dft", "energy_above_hull_meV_per_atom": 0, "magnetic_order": "none"}, "notes_on_the_results": {"notes": ["No value is given. It is a semimetal or a poor metal, with a plasma energy of 0.7 eV in r²SCAN, whose few carriers depend too much on the functional and the mesh. There were 2 runs, in which the phonons' mesh, the k-points and the Fermi surface's mesh stood for supercells of the following widths. At 14, 28 and 84 Å, some phonons came out imaginary between the calculated wavevectors. At 19, 37 and 112 Å, the plasma energy was too low, and λ was 0.070.", "The run's numbers follow all the same. They may be far off.", "The DFT code relaxed the crystal again in r²SCAN, where its volume is 2.0% larger. Linear response gave its harmonic phonons and their coupling to the electrons, on a mesh that stands for a supercell 19 Å wide. The electrons' smearing of 0.4 eV, with which the phonons were calculated, can hide a weak charge-density wave. For the sums over the Fermi surface, the phonons and their coupling were interpolated onto a much denser mesh.", "By the Boltzmann equation, phonons give a perfect crystal 118 μΩ cm at 300 K, as the inverse of its mean conductivity. It is 125 in the plane of a and b, and 106 along c.", "Carriers, in r²SCAN: a plasma energy of 0.72 eV, 0.03 states per eV per atom at the Fermi level, and a root mean square speed of 0.49 × 10⁶ m/s. The plasma energy is a root mean square over directions. It is 0.684 in the plane of a and b, and 0.790 along c.", "Scattering: λ = 0.07, and λ_tr = 0.07 with each collision counted by how much it turns the current. Half of λ_tr comes from phonons under 3.1 meV. Phonons this soft may be real, or too soft. In our test, r²SCAN gave Cd such phonons, and two to three times its measured resistivity. The lifetime, by Drude's formula, is 79.6 fs.", "In μΩ cm, the resistivity is 1207 λ_tr over the square of the plasma energy in eV, times 0.99 for how fully 300 K excites the phonons, and times 0.75 for the rest: the current favours the states that scatter least, and the bands change within kT of the Fermi level. With only the temperature and the phonons' excitation changed, as in Ziman's formula, it rises by 0.339% per K at 300 K, and falls to 27.6 μΩ cm at 77 K, where that formula errs high. Half of the resistivity at 77 K comes from phonons under 3.0 meV.", "The mean free path, weighted by the current, is 62.0 nm. A square wire 8 nm wide along c, the best of three directions at right angles, would have 456 μΩ cm, if its walls scatter every electron diffusely. Wires in other directions may differ: in our two tests on cubic metals, they gave up to 7% more in NiAl, and about twice as much in ReO₃.", "By Drude's formula, the resistivity is scaled from the plasma energy on the Fermi surface's mesh to the converged one. The mean free path isn't scaled, and its change with the mesh isn't given. With an eighth of the points on the mesh for the Fermi surface, the resistivity comes out 5% lower, and changes by up to 6% along single directions, and the wire's differs by 2%. That is usually mostly the coarser mesh's own error, and no error bar. The full mesh's density of states is within 3% of the converged one. These numbers are from the run at 19, 37 and 112 Å. At q = (0, 0, 0.5) and q = (0.5, 0, 0.5) in the reciprocal axes of the cell that is given, where a distortion would double the primitive cell, the phonons are merely interpolated, so an instability there could be missed.", "The remaining notes are on the crystal's structure and ground state.", "The ground state's bands, in r²SCAN+rVV10, touch or overlap only slightly, and that functional can close a real gap.", "Spin–orbit coupling takes the ground state's density of states at the Fermi level from 0.03 to 0.06 per eV per atom."]}, "run_times": {"this_property": ["r²SCAN single point (10 atoms, 50 k-points): 12 s on 4 vCPUs (Intel Xeon).", "r²SCAN relaxation (10 atoms, 98 k-points, 6 steps): 32 s on 4 vCPUs (Intel Xeon).", "r²SCAN relaxation, 2 runs (10 atoms): 8 s (363 k-points, 2 steps) and 9 s (128 k-points, 3 steps) on 16 vCPUs (Intel Xeon).", "r²SCAN DFPT electron–phonon coupling with its ground state, Boltzmann resistivity and Eliashberg equations, completed despite an imaginary phonon (10 atoms, 72 k-points, 9-point q-mesh, 1,944-point fine k- and q-mesh): 3.0 h on 60 vCPUs (Intel Xeon).", "r²SCAN DFPT electron–phonon coupling with its ground state, Boltzmann resistivity and Eliashberg equations (10 atoms, 128 k-points, 16-point q-mesh, 3,456-point fine k- and q-mesh): 2.9 h on 60 vCPUs (Intel Xeon).", "Together these used 356 vCPU-hours."]}}